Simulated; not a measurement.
{"formula": "RhTe6Cl3", "space_group": "R-3c", "property": "refractive index and optical absorption", "method": {"name": "r²SCAN+rVV10 by independent particles, moved to HSE06's gap, without excitons, local fields, phonons or spin–orbit coupling", "program": "dft", "known_error": "In our tests on 54 crystals with direct gaps over 1.2 eV, it missed the refractive index measured below the gap by 3% on average, while Abbe numbers were about a quarter too high, and absorption near the edge was often only half the measured."}, "notes": ["Local fields would lower the index and the absorption most for light polarised perpendicular to its chains. If p, d or f levels of Te form a band edge, spin–orbit coupling mixes them, which can brighten a weak or forbidden transition, though not one that parity forbids.", "The onsets share the error of HSE06's gap. In our tests on 13 compounds of Ru, Rh or Os without moments, to which it gave under 2.3 eV, HSE06's gap was always wider than the measured one, by 0.35 eV on average.", "The remaining notes are on the crystal's structure and ground state.", "In our tests on compounds of Rh, Ir, Pd, Pt or Au with oxygen or a halogen, the gap in r²SCAN+rVV10 was typically 30 to 50% narrower than HSE06's, which may itself be too wide.", "With spin–orbit coupling a gap in r²SCAN+rVV10 is usually too narrow, so it needn't be nearer the real one than the gap without."], "caution": "Some of these results are doubtful; see the notes after them.", "values": {"refractive_index_at_long_wavelengths": 3.25, "electronic_permittivity": 10.6, "refractive_index_at_589_nm": 4.19, "refractive_index_at_589_nm_by_polarisation": {"across c": 4.06, "along c": 4.43}, "birefringence_at_long_wavelengths": 0.207, "birefringence_at_589_nm": 0.369, "abbe_number": null, "onset_of_direct_absorption_at_1_per_μm_eV": 1.84, "onset_above_band_gap_eV": 0.15, "onset_of_direct_absorption_at_10_per_μm_eV": 2.19, "direct_absorption_at_589_nm_per_μm": 5.6, "efficiency_of_an_ideal_solar_cell_0.5_μm_thick_by_direct_absorption_percent": 23.4}, "structure": {"cell": {"a": 14.403, "c": 9.692}, "sites": [["Rh", "6a", 0, 0, 0.25], ["Te", "36f", 0.0782, 0.1766, 0.0941], ["Cl", "18e", 0.7318, 0, 0.25]], "relaxed_in": "r²SCAN+rVV10", "starting_structure": "a calculated one from the Materials Project"}, "ground_state": {"method": "r²SCAN+rVV10", "program": "dft", "energy_above_hull_meV_per_atom": 0, "magnetic_order": "none"}, "notes_on_the_results": {"notes": ["Every transition is moved up by 0.43 eV, which makes the least direct gap 1.82 eV, as in HSE06. The band gap in HSE06 is 1.69 eV, and without phonons nothing is absorbed between the two.", "The transition across r²SCAN+rVV10's least direct gap, at Γ, is weak: its Kane energy 2|p|²/m is 0.63 eV, as a mean over polarisations (0.60 across c and 0.68 along c). Several states lie at each end, and the Kane energy is summed over those at one end. The first transition at that point whose mean Kane energy is 1 eV or more lies 0.84 eV higher.", "Up to 9 eV, the mean ε₂, smoothed by 0.1 eV, has a peak of 23 at 3.8 eV.", "Light of 589 nm lies above the direct gap, so the index there is the real part of a complex one, which we haven't tested and which can change fast with the wavelength. The mean index rises by 0.4451 from 656 to 486 nm, for an Abbe number of 7.2, which doesn't count, since the crystal absorbs at or near those wavelengths.", "Sunlight (AM1.5G) offers 22.8 mA/cm² above the band gap of 1.69 eV, of which a film 500 nm thick on a mirror, with no reflection at its front, absorbs 18.4 by direct transitions. With only the radiative loss of a perfect absorber with that gap, a film's efficiency would be 23.4%.", "Spin–orbit coupling, which is left out, narrows the least direct gap by 0.46 eV, and may move the onsets by as much. The absorption at 589 nm could then be much stronger. A solar cell's efficiency could be far from this one.", "The remaining notes are on the crystal's structure and ground state.", "The ground state's band edges weren't searched for again with spin–orbit coupling, so its gap with that may be too wide."]}, "run_times": {"this_property": ["HSE06 single point with band energies (20 atoms, 3×3×3 k-mesh, bands at 4 k-points): 69 s on 16 vCPUs (AMD EPYC).", "r²SCAN+rVV10 single point with independent-particle optics (20 atoms, 28 k-points, 247 bands, k·p interpolation between the k-points): 1.8 min on 4 vCPUs (AMD EPYC).", "r²SCAN+rVV10 single point with independent-particle optics (20 atoms, 28 k-points, 1 k-point for the optics, 42 empty bands): 48 s on 4 vCPUs (AMD EPYC).", "Together these used 29 vCPU-minutes."]}}